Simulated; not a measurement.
{"formula": "RbOH", "space_group": "Cmc2_1", "property": "effective masses", "method": {"name": "r²SCAN without spin–orbit coupling or phonons, as the bare bands' conductivity masses, averaged over each edge's carriers at 300 K", "program": "The DFT code and BoltzTraP2 26.3.1", "known_error": "In our tests against HSE06 with spin–orbit coupling, r²SCAN's mean masses were 8% off for the electrons of 12 semiconductors and 13% off for the holes of nine, which were mostly too light."}, "notes": ["A carrier's mass is the harmonic mean over directions.", "The distance to the next band is the least at one k-point, among the states within 0.1 eV of the edge.", "Values are capped at 50 mₑ. A heavier mass is only rough, and the interpolation's noise can make it far too light.", "The remaining notes are on the crystal's structure and ground state.", "The gap in r²SCAN is typically 20 to 30% too narrow, by our tests."], "values": {"electron_mass_mₑ": 0.42, "electron_masses_by_direction_mₑ": {"along a": 0.41, "along b": 0.42, "along c": 0.42}, "electron_density_of_states_mass_mₑ": 0.41, "effective_density_of_conduction_states_at_300_K_per_cm3": 6.7e+18, "conduction_bottom_at": "Γ", "distance_to_the_next_conduction_band_eV": 1.48, "hole_mass_mₑ": 2.9, "hole_masses_by_direction_mₑ": {"along a": 1.7, "along c": 2.4, "along b": "over 50"}, "hole_density_of_states_mass_mₑ": 5.0, "effective_density_of_valence_states_at_300_K_per_cm3": 2.8e+20, "valence_top_at": "Γ", "distance_to_the_next_valence_band_eV": 0.11}, "structure": {"cell": {"a": 4.121, "b": 10.845, "c": 4.217}, "sites": [["Rb", "4a", 0, 0.1381, 0], ["O", "4a", 0, 0.3995, 0.0232], ["H", "4a", 0, 0.4656, 0.8678]], "relaxed_in": "r²SCAN", "starting_structure": "a calculated one from the Materials Project"}, "ground_state": {"method": "r²SCAN", "program": "dft", "energy_above_hull_meV_per_atom": 0, "magnetic_order": "none"}, "notes_on_the_results": {"notes": ["Holes, whose edge lies at Γ: 1.67 mₑ along a, 2.36 along c and 110 along b, with a harmonic mean of 2.91. Their density-of-states mass, with all bands and valleys, is 4.99 mₑ. At the edge's own wavevector, the next band lies 0.17 eV lower. Among the states within 0.1 eV of the edge, that vertical distance falls to about 0.11 eV."]}, "run_times": {"this_property": ["r²SCAN single point with band energies, 5 runs (6 atoms, 120 k-points): from 8 s (bands at 151 k-points) to 13 s (bands at 320 k-points) on 4 vCPUs (AMD EPYC), summing to 53 s.", "BoltzTraP2, band interpolation and Boltzmann transport (6 atoms, 5 bands, 520 irreducible k-points): 8 s on 4 vCPUs (AMD EPYC).", "Together these used 4.1 vCPU-minutes."]}}